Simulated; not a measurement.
{"series": "on α-cristobalite SiO₂(101) with 4.9 single silanols per nm²: first SiMe₂(NMe₂)₂ binds at O–H and loses NMe₂ as HNMe₂; and in this step O₃ enters a C–H bond of the grafted group's L", "what_changes": "which ligand L reacts", "about": "These values are gathered from the members' own records, and the series may have further members that aren't given here. A pair of members is compared in the methods that have both. The methods disagree on it if two put it in opposite orders, each by more than any stated margin, and it's otherwise too close to tell if one is within that margin. Signs are counted likewise. A percentage is null where the mean size is within the margin. Agreement between methods doesn't show that they're right.", "quantities": [{"quantity": "the barrier from the lowest earlier minimum on the surface to the saddle, in eV", "methods_and_checks": ["Plane-wave PAW DFT on slabs in the DFT code, with no zero-point terms. A learned potential proposed the structures, r²SCAN+rVV10 converged them, and any other method is a single point on those. This sort of step hasn't been checked against measurements. Where 17 of our saddles' energies from the gas were set against experiments, mostly for small molecules on silicon and metals, r²SCAN+rVV10 was off by 0.38 eV on average (70% of their mean size), and too low in 16. On the same structures the error was 0.30 eV (55%) in rev-vdW-DF2, 0.28 eV (51%) in RPBE. RPBE has no dispersion term, so can put a state that dispersion binds, as it does a large adsorbed molecule, far too high. The methods' agreement is therefore also counted without it. A value “on a cluster” is a hybrid's on the slab, corrected to the named method on a cluster that is cut from it, and so isn't independent of that hybrid's."], "members": [{"member": "Me", "note": "Its own record lists a doubt.", "r²SCAN+rVV10": 0.97, "HSE06-D3(BJ)": 0.82, "rev-vdW-DF2": 1.07, "RPBE": 1.06}, {"member": "NMe₂", "note": "Its own record lists a doubt.", "r²SCAN+rVV10": 0.13, "HSE06-D3(BJ)": 0.04, "rev-vdW-DF2": 0.08, "RPBE": 0.03}], "agreement": {"margin": 0.03, "all methods but RPBE": {"on_each_member's_sign": {"agree": 2, "disagree": 0}, "on_each_pair's_order": {"agree": 1, "disagree": 0}}, "all methods": {"on_each_member's_sign": {"agree": 1, "disagree": 0, "too_close_to_tell": 1}, "on_each_pair's_order": {"agree": 1, "disagree": 0}}, "HSE06-D3(BJ) against r²SCAN+rVV10": {"on_each_member's_sign": {"agree": 2, "disagree": 0}, "on_each_pair's_order": {"agree": 1, "disagree": 0}, "mean_difference": -0.12, "mean_absolute_difference_as_percent_of_the_mean_size": 21.8, "mean_absolute_difference_in_changes_between_members_as_percent_of_their_mean_size": 7.1}, "rev-vdW-DF2 against r²SCAN+rVV10": {"on_each_member's_sign": {"agree": 2, "disagree": 0}, "on_each_pair's_order": {"agree": 1, "disagree": 0}, "mean_difference": 0.025, "mean_absolute_difference_as_percent_of_the_mean_size": 13.6, "mean_absolute_difference_in_changes_between_members_as_percent_of_their_mean_size": 17.9}, "RPBE against r²SCAN+rVV10": {"on_each_member's_sign": {"agree": 1, "disagree": 0, "too_close_to_tell": 1}, "on_each_pair's_order": {"agree": 1, "disagree": 0}, "mean_difference": -0.005, "mean_absolute_difference_as_percent_of_the_mean_size": 17.3, "mean_absolute_difference_in_changes_between_members_as_percent_of_their_mean_size": 22.6}}}, {"quantity": "the largest rise on the whole way from the reactants to the products, any desorption included, in eV", "methods_and_checks": ["Plane-wave PAW DFT on slabs in the DFT code, with no zero-point terms. A learned potential proposed the structures, r²SCAN+rVV10 converged them, and any other method is a single point on those. This sort of step hasn't been checked against measurements. Where 17 of our saddles' energies from the gas were set against experiments, mostly for small molecules on silicon and metals, r²SCAN+rVV10 was off by 0.38 eV on average (70% of their mean size), and too low in 16. On the same structures the error was 0.30 eV (55%) in rev-vdW-DF2, 0.28 eV (51%) in RPBE. RPBE has no dispersion term, so can put a state that dispersion binds, as it does a large adsorbed molecule, far too high. The methods' agreement is therefore also counted without it. A value “on a cluster” is a hybrid's on the slab, corrected to the named method on a cluster that is cut from it, and so isn't independent of that hybrid's."], "members": [{"member": "Me", "note": "Its own record lists a doubt.", "r²SCAN+rVV10": 0.97, "HSE06-D3(BJ)": 0.82, "rev-vdW-DF2": 1.07, "RPBE": 1.06}, {"member": "NMe₂", "note": "Its own record lists a doubt.", "r²SCAN+rVV10": 0.13, "HSE06-D3(BJ)": 0.04, "rev-vdW-DF2": 0.08, "RPBE": 0.03}], "agreement": {"margin": 0.03, "all methods but RPBE": {"on_each_member's_sign": {"agree": 2, "disagree": 0}, "on_each_pair's_order": {"agree": 1, "disagree": 0}}, "all methods": {"on_each_member's_sign": {"agree": 1, "disagree": 0, "too_close_to_tell": 1}, "on_each_pair's_order": {"agree": 1, "disagree": 0}}, "HSE06-D3(BJ) against r²SCAN+rVV10": {"on_each_member's_sign": {"agree": 2, "disagree": 0}, "on_each_pair's_order": {"agree": 1, "disagree": 0}, "mean_difference": -0.12, "mean_absolute_difference_as_percent_of_the_mean_size": 21.8, "mean_absolute_difference_in_changes_between_members_as_percent_of_their_mean_size": 7.1}, "rev-vdW-DF2 against r²SCAN+rVV10": {"on_each_member's_sign": {"agree": 2, "disagree": 0}, "on_each_pair's_order": {"agree": 1, "disagree": 0}, "mean_difference": 0.025, "mean_absolute_difference_as_percent_of_the_mean_size": 13.6, "mean_absolute_difference_in_changes_between_members_as_percent_of_their_mean_size": 17.9}, "RPBE against r²SCAN+rVV10": {"on_each_member's_sign": {"agree": 1, "disagree": 0, "too_close_to_tell": 1}, "on_each_pair's_order": {"agree": 1, "disagree": 0}, "mean_difference": -0.005, "mean_absolute_difference_as_percent_of_the_mean_size": 17.3, "mean_absolute_difference_in_changes_between_members_as_percent_of_their_mean_size": 22.6}}}, {"quantity": "the saddle's energy from the gas, in eV", "methods_and_checks": ["Plane-wave PAW DFT on slabs in the DFT code, with no zero-point terms. A learned potential proposed the structures, r²SCAN+rVV10 converged them, and any other method is a single point on those. This sort of step hasn't been checked against measurements. Where 17 of our saddles' energies from the gas were set against experiments, mostly for small molecules on silicon and metals, r²SCAN+rVV10 was off by 0.38 eV on average (70% of their mean size), and too low in 16. On the same structures the error was 0.30 eV (55%) in rev-vdW-DF2, 0.28 eV (51%) in RPBE. RPBE has no dispersion term, so can put a state that dispersion binds, as it does a large adsorbed molecule, far too high. The methods' agreement is therefore also counted without it. A value “on a cluster” is a hybrid's on the slab, corrected to the named method on a cluster that is cut from it, and so isn't independent of that hybrid's."], "members": [{"member": "Me", "note": "Its own record lists a doubt.", "r²SCAN+rVV10": 0.42, "HSE06-D3(BJ)": 0.62, "rev-vdW-DF2": 0.62, "RPBE": 0.97}, {"member": "NMe₂", "note": "Its own record lists a doubt.", "r²SCAN+rVV10": -0.31, "HSE06-D3(BJ)": -0.01, "rev-vdW-DF2": -0.29, "RPBE": -0.06}], "agreement": {"margin": 0.03, "all methods but RPBE": {"on_each_member's_sign": {"agree": 1, "disagree": 0, "too_close_to_tell": 1}, "on_each_pair's_order": {"agree": 1, "disagree": 0}}, "all methods": {"on_each_member's_sign": {"agree": 1, "disagree": 0, "too_close_to_tell": 1}, "on_each_pair's_order": {"agree": 1, "disagree": 0}}, "HSE06-D3(BJ) against r²SCAN+rVV10": {"on_each_member's_sign": {"agree": 1, "disagree": 0, "too_close_to_tell": 1}, "on_each_pair's_order": {"agree": 1, "disagree": 0}, "mean_difference": 0.25, "mean_absolute_difference_as_percent_of_the_mean_size": 68.5, "mean_absolute_difference_in_changes_between_members_as_percent_of_their_mean_size": 13.7}, "rev-vdW-DF2 against r²SCAN+rVV10": {"on_each_member's_sign": {"agree": 2, "disagree": 0}, "on_each_pair's_order": {"agree": 1, "disagree": 0}, "mean_difference": 0.11, "mean_absolute_difference_as_percent_of_the_mean_size": 30.1, "mean_absolute_difference_in_changes_between_members_as_percent_of_their_mean_size": 24.7}, "RPBE against r²SCAN+rVV10": {"on_each_member's_sign": {"agree": 2, "disagree": 0}, "on_each_pair's_order": {"agree": 1, "disagree": 0}, "mean_difference": 0.4, "mean_absolute_difference_as_percent_of_the_mean_size": 109.6, "mean_absolute_difference_in_changes_between_members_as_percent_of_their_mean_size": 41.1}}}, {"quantity": "the adsorption energy, in eV", "methods_and_checks": ["Plane-wave PAW DFT on slabs in the DFT code, with no zero-point terms. A learned potential proposed the structures, r²SCAN+rVV10 converged them, and any other method is a single point on those. This sort of step hasn't been checked against measurements. Where 17 of our saddles' energies from the gas were set against experiments, mostly for small molecules on silicon and metals, r²SCAN+rVV10 was off by 0.38 eV on average (70% of their mean size), and too low in 16. On the same structures the error was 0.30 eV (55%) in rev-vdW-DF2, 0.28 eV (51%) in RPBE. RPBE has no dispersion term, so can put a state that dispersion binds, as it does a large adsorbed molecule, far too high. The methods' agreement is therefore also counted without it. A value “on a cluster” is a hybrid's on the slab, corrected to the named method on a cluster that is cut from it, and so isn't independent of that hybrid's."], "members": [{"member": "Me", "note": "Its own record lists a doubt. In its adsorbed state the surface is already a radical, so the gas has begun to react.", "r²SCAN+rVV10": -0.55, "HSE06-D3(BJ)": -0.21, "rev-vdW-DF2": -0.44, "RPBE": -0.09}, {"member": "NMe₂", "note": "Its own record lists a doubt. In its adsorbed state the surface is already a radical, so the gas has begun to react.", "r²SCAN+rVV10": -0.44, "HSE06-D3(BJ)": -0.05, "rev-vdW-DF2": -0.37, "RPBE": -0.09}], "agreement": {"margin": 0.03, "all methods but RPBE": {"on_each_member's_sign": {"agree": 2, "disagree": 0}, "on_each_pair's_order": {"agree": 1, "disagree": 0}}, "all methods": {"on_each_member's_sign": {"agree": 2, "disagree": 0}, "on_each_pair's_order": {"agree": 0, "disagree": 0, "too_close_to_tell": 1}}, "HSE06-D3(BJ) against r²SCAN+rVV10": {"on_each_member's_sign": {"agree": 2, "disagree": 0}, "on_each_pair's_order": {"agree": 1, "disagree": 0}, "mean_difference": 0.365, "mean_absolute_difference_as_percent_of_the_mean_size": 73.7, "mean_absolute_difference_in_changes_between_members_as_percent_of_their_mean_size": 45.5}, "rev-vdW-DF2 against r²SCAN+rVV10": {"on_each_member's_sign": {"agree": 2, "disagree": 0}, "on_each_pair's_order": {"agree": 1, "disagree": 0}, "mean_difference": 0.09, "mean_absolute_difference_as_percent_of_the_mean_size": 18.2, "mean_absolute_difference_in_changes_between_members_as_percent_of_their_mean_size": 36.4}, "RPBE against r²SCAN+rVV10": {"on_each_member's_sign": {"agree": 2, "disagree": 0}, "on_each_pair's_order": {"agree": 0, "disagree": 0, "too_close_to_tell": 1}, "mean_difference": 0.405, "mean_absolute_difference_as_percent_of_the_mean_size": 81.8, "mean_absolute_difference_in_changes_between_members_as_percent_of_their_mean_size": 100.0}}}, {"quantity": "the reaction energy, in eV", "methods_and_checks": ["Plane-wave PAW DFT on slabs in the DFT code, with no zero-point terms. A learned potential proposed the structures, r²SCAN+rVV10 converged them, and any other method is a single point on those. This sort of step hasn't been checked against measurements. Where 17 of our saddles' energies from the gas were set against experiments, mostly for small molecules on silicon and metals, r²SCAN+rVV10 was off by 0.38 eV on average (70% of their mean size), and too low in 16. On the same structures the error was 0.30 eV (55%) in rev-vdW-DF2, 0.28 eV (51%) in RPBE. RPBE has no dispersion term, so can put a state that dispersion binds, as it does a large adsorbed molecule, far too high. The methods' agreement is therefore also counted without it. A value “on a cluster” is a hybrid's on the slab, corrected to the named method on a cluster that is cut from it, and so isn't independent of that hybrid's."], "members": [{"member": "Me", "note": "Its own record lists a doubt.", "r²SCAN+rVV10": -2.06, "HSE06-D3(BJ)": -2.06, "rev-vdW-DF2": -1.81, "RPBE": -1.17}, {"member": "NMe₂", "note": "Its own record lists a doubt.", "r²SCAN+rVV10": -2.51, "HSE06-D3(BJ)": -2.52, "rev-vdW-DF2": -2.21, "RPBE": -1.53}], "agreement": {"margin": 0.03, "all methods but RPBE": {"on_each_member's_sign": {"agree": 2, "disagree": 0}, "on_each_pair's_order": {"agree": 1, "disagree": 0}}, "all methods": {"on_each_member's_sign": {"agree": 2, "disagree": 0}, "on_each_pair's_order": {"agree": 1, "disagree": 0}}, "HSE06-D3(BJ) against r²SCAN+rVV10": {"on_each_member's_sign": {"agree": 2, "disagree": 0}, "on_each_pair's_order": {"agree": 1, "disagree": 0}, "mean_difference": -0.005, "mean_absolute_difference_as_percent_of_the_mean_size": 0.2, "mean_absolute_difference_in_changes_between_members_as_percent_of_their_mean_size": 2.2}, "rev-vdW-DF2 against r²SCAN+rVV10": {"on_each_member's_sign": {"agree": 2, "disagree": 0}, "on_each_pair's_order": {"agree": 1, "disagree": 0}, "mean_difference": 0.275, "mean_absolute_difference_as_percent_of_the_mean_size": 12.0, "mean_absolute_difference_in_changes_between_members_as_percent_of_their_mean_size": 11.1}, "RPBE against r²SCAN+rVV10": {"on_each_member's_sign": {"agree": 2, "disagree": 0}, "on_each_pair's_order": {"agree": 1, "disagree": 0}, "mean_difference": 0.935, "mean_absolute_difference_as_percent_of_the_mean_size": 40.9, "mean_absolute_difference_in_changes_between_members_as_percent_of_their_mean_size": 20.0}}}]}